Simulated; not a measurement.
{"formula": "Eu(OH)Br", "space_group": "C2/m", "property": "relaxed structure and formation energy", "method": {"name": "r²SCAN", "program": "dft", "known_error": "On oxides and halides in our tests, it missed measured formation enthalpies by 0.07 eV per atom and volumes by 1% on average. Its competing phases and elements may have used any of our builds. Put on one zero, their energies agreed within 0.13 meV per atom in nine of ten, but about one magnetic run in fifty ended in another state."}, "notes": ["A learned potential took the relaxation's first steps, and DFT finished it. No distortion of lower symmetry was looked for, except any that an order of spins or orbitals brings, so the crystal may be unstable against one.", "The hull is built from a list of measured and predicted phases of these elements, in the same method. Most of those were relaxed by a learned potential and then loosely by DFT, which in a few left the potential's cell as it was.", "The formation energy leaves out zero-point energy, which matters with so much hydrogen.", "r²SCAN can make the volume of a compound of divalent Eu 5% too small.", "r²SCAN can choose the wrong magnetic order, or give one to a crystal that really has none."], "caution": "Some of these results are doubtful; see the notes after them.", "values": {"formation_energy_eV_per_atom": -2.142, "energy_above_hull_meV_per_atom": 0, "cohesive_energy_eV_per_atom": 4.31, "band_gap_eV": 0.49, "gap_is_direct": false, "least_direct_gap_eV": 0.51, "density_g_per_cm3": 5.15, "volume_Å3_per_atom": 20.07, "magnetic_order": "ferromagnetic", "kind_of_order_is_decided_in_this_method": true, "net_moment_μB_per_formula_unit": 7.0, "dimensions_of_bonding": 3, "is_polar": false, "nearest_neighbours_Å": {"O–H": 0.96, "Eu–O": 2.45, "H–Br": 2.88}, "neighbours": {"Eu": "3 O (2 at 2.45 and 1 at 2.46 Å) and 4 Br (1 at 3.13, 2 at 3.21 and 1 at 3.22 Å)", "O": "1 H at 0.96 Å and 3 Eu (2 at 2.45 and 1 at 2.46 Å)", "H": "1 O at 0.96 Å, facing 2 Br at 2.88 Å (O–H···Br 123°)", "Br": "2 H at 2.88 Å (bonded to other atoms) and 4 Eu (1 at 3.13, 2 at 3.21 and 1 at 3.22 Å)"}, "shortest_distances_of_other_pairs_Å": {"Eu–Eu": 3.82}, "lowest_mixture_of_other_formulas": [{"formula": "EuBr2·H2O", "space_group": "Pnma", "share_of_atoms": 0.5, "formation_energy_eV_per_atom": -1.718, "structure_is_by_analogy": true}, {"formula": "Eu2O2Br", "space_group": "P-3m1", "share_of_atoms": 0.417, "formation_energy_eV_per_atom": -3.052, "structure_is_by_analogy": true}, {"formula": "H2", "share_of_atoms": 0.083}], "energy_above_that_mixture_meV_per_atom": -11}, "structure": {"cell": {"a": 11.011, "b": 4.235, "c": 7.213, "beta": 107.3}, "sites": [["Eu", "4i", 0.198, 0, 0.2692], ["O", "4i", 0.3509, 0, 0.5967], ["H", "4i", 0.4413, 0, 0.6154], ["Br", "4i", 0.1062, 0, 0.8151]], "relaxed_in": "r²SCAN", "before_relaxation": {"source": "a calculated one, made by putting other elements into a structure from the Materials Project or the Crystallography Open Database and relaxing it with the learned potential PET-OMat", "space_group": "C2/m", "cell": {"a": 11.101, "b": 4.268, "c": 7.327, "beta": 107.41}, "sites": [["Eu", "4i", 0.2009, 0, 0.2708], ["O", "4i", 0.3497, 0, 0.6012], ["H", "4i", 0.4408, 0, 0.6206], ["Br", "4i", 0.1049, 0, 0.8174]]}}, "notes_on_the_results": {"notes": ["Through its 3 O and 4 Br, Eu shares edges with 7 Eu, and corners with 4 Eu.", "The formation energy is relative to distorted bcc Eu (antiferromagnetic in r²SCAN), O₂ molecules, H₂ molecules and solid Br₂.", "Another structure of this formula, one built by analogy with a form of BaOHBr, in space group Pnma, lies 7 meV per atom above the crystal.", "The relaxed crystal is itself among the listed phases, one built by analogy with a form of SrOHBr.", "Going by its formulas, the lowest mixture of competing phases holds more trivalent Eu than the crystal does. r²SCAN binds that ion too weakly, and so puts the crystal too low against that mixture.", "The band gap is indirect, from a point near k = (0.95, 0.36, −0.16) to Γ. Both edges of the gap belong to the majority spin. The least direct gap within one spin lies at Γ. r²SCAN puts europium's filled 4f states too high, so the real gap may be much wider than r²SCAN's. Here k is in the reciprocal axes of the conventional cell."]}, "run_times": {"relaxation_and_ground_state": ["r²SCAN single point, 13 runs (spin-polarised): from 9 s (8 atoms, 72 k-points, light settings) to 27 s (16 atoms, 36 k-points, light settings) on 4 vCPUs, summing to 2.8 min.", "r²SCAN single point, 9 runs (spin-polarised): from 5 s (16 atoms, 50 k-points, light settings) to 32 s (32 atoms, 72 k-points) on 16 vCPUs (AMD EPYC), summing to 1.7 min.", "r²SCAN relaxation (8 atoms, 120 k-points, spin-polarised, 6 steps): 9 s on 16 vCPUs (AMD EPYC).", "r²SCAN single point with band energies, 2 runs (8 atoms, 288 k-points, spin-polarised): 11 s (bands at 25 k-points) and 24 s (bands at 236 k-points) on 16 vCPUs (AMD EPYC).", "Together these used 49 vCPU-minutes."]}}